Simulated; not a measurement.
{"formula": "PrScO3", "space_group": "Pnma", "property": "relaxed structure and ground state", "method": {"name": "vdW-DF3-opt2", "program": "VASP 6.6.1", "in_general": "The crystal is relaxed with density functional theory in VASP, a plane-wave PAW code, using vdW-DF3-opt2, a nonlocal van der Waals functional, with spin. DFT starts from a learned potential's guess (PET-MAD or PET-OMat) where that lies near the starting structure, and from the starting structure too where the guess goes far. A few collinear magnetic orders are tried wherever a moment survives, and the relaxation keeps the starting symmetry unless such an order lowers it. All this is at 0 K, for perfectly ordered crystals, without zero-point energy, spin–orbit coupling or a Hubbard U. VASP gives the energies, forces and stresses, and our own optimiser moves the atoms and the cell, with the stress corrected for the finite cutoff.", "caveats": ["Holding 4f in the core can leave false steps in formation energy against La and Lu, which keep it in the valence. We haven't measured them in vdW-DF3-opt2. A frozen 4f shell overstates the lanthanides' contraction. In our r²SCAN tests against measured cells, insulators' volumes were typically 2% too large with Pr or Nd and 1 to 2% too small with Dy to Tm, against 0.5% too large with Y, La or Lu.", "Our PAW files hold the 4f electrons of Pr in the core, as those of a trivalent ion, so its 4f moments and levels are left out unless a method treats that shell by name."]}, "notes": ["Pr is calculated as trivalent, with its 4f electrons held in the core, so their moment and levels are left out.", "Holding 4f in the core can leave false steps in formation energy against La and Lu, which keep it in the valence. We haven't measured them in vdW-DF3-opt2. A frozen 4f shell overstates the lanthanides' contraction. In our r²SCAN tests against measured cells, insulators' volumes were typically 2% too large with Pr or Nd and 1 to 2% too small with Dy to Tm, against 0.5% too large with Y, La or Lu."], "values": {"volume_Å3_per_atom": 13.06, "density_g_per_cm3": 5.95, "formation_energy_eV_per_atom": -3.71, "band_gap_eV": 4.31, "least_direct_gap_eV": 4.31, "magnetic_order_without_4f_moments": "none"}, "structure": {"cell": {"a": 5.804, "b": 8.03, "c": 5.604}, "sites": [["Pr", "4c", 0.0544, 0.25, 0.4856], ["Sc", "4a", 0, 0, 0], ["O", "4c", 0.4637, 0.25, 0.6036], ["O", "8d", 0.2017, 0.5549, 0.7007]], "relaxed_in": "vdW-DF3-opt2", "starting_structure": "a measured one from the Crystallography Open Database", "before_relaxation": {"space_group": "Pnma", "cell": {"a": 5.78, "b": 8.025, "c": 5.608}, "sites": [["Pr", "4c", 0.0507, 0.25, 0.4879], ["Sc", "4a", 0, 0, 0], ["O", "4c", 0.4605, 0.25, 0.6052], ["O", "8d", 0.1992, 0.5555, 0.6977]]}}, "measured": ["Measured at 298 K: a = 5.780 Å, b = 8.025 Å and c = 5.608 Å (Gesing et al., Zeitschrift für Kristallographie - New Crystal Structures 224, 365, 2009; COD 8103032). The relaxed volume is 0.4% larger. In the measured cell, the relaxed fractional coordinates put every atom within 0.03 Å of its measured place."], "notes_on_the_results": {"notes": ["Relaxed PrScO₃: space group Pnma, 20 atoms in the primitive cell, 13.06 Å³ per atom, 5.95 g/cm³", "Neighbours: Pr has 8 O at 2.36 to 2.86 Å [1 more O at 3.34 Å]. Sc has 6 O (2 at 2.09, 2 at 2.10 and 2 at 2.11 Å) [ScO₆ octahedron]. O1 has 2 Sc at 2.10 Å (146° apart) and 2 Pr at 2.36 and 2.47 Å. O2 has 2 Sc at 2.09 and 2.11 Å (147° apart) and 3 Pr (1 at 2.40, 1 at 2.65 and 1 at 2.86 Å). The shortest Pr–Sc distance is 3.27 Å and Pr–Pr 3.92 Å.", "Formation energy: −3.710 eV per atom, from double hcp Pr (space group P6_3/mmc), hcp Sc (space group P6_3/mmc) and O₂ molecules.", "Magnetism: no moments survive from a start with parallel spins. Pr's 4f moment is left out, since its 4f electrons are held in the core.", "Band gap (vdW-DF3-opt2): 4.31 eV, direct, at Γ."]}, "run_times": {"this_calculation": ["VASP, vdW-DF3-opt2 single point, 2 runs (20 atoms): 2.2 min (90 k-points) and 4.2 min (24 k-points, spin-polarised, light settings) on 32 vCPUs (AMD EPYC).", "The learned potential PET-OMat, finite-difference Hessian to precondition DFT's relaxation (20 atoms): 13 s on 4 vCPUs (AMD EPYC).", "VASP, vdW-DF3-opt2 relaxation (20 atoms, 24 k-points, 3 steps): 7.3 min on 32 vCPUs (AMD EPYC).", "VASP, vdW-DF3-opt2 single point with band energies (20 atoms, 36 k-points, bands at 76 k-points): 6.7 min on 32 vCPUs (AMD EPYC).", "Together these used 11 vCPU-hours."]}}